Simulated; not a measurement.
{"formula": "HfZrO4", "space_group": "P2_1", "property": "point defect", "of": {"defect": "P on O's site", "site": ["O", "2a", 0.428, 0.1387, 0.3662]}, "method": {"name": "r²SCAN supercell at one k-point, searched from several starting structures in PBEsol, corrected for its size, and set against HSE06's band edges, with the energies of the states that are stable or nearly so from a larger supercell of 192 atoms", "program": "VASP 6.6.1, with our DFT code for the band edges and the permittivity, and pydefect 0.10.1 for the correction", "known_error": "This sort of defect wasn't checked systematically, but donors' levels deeper than 0.1 eV were 0.4 eV from measured ones on average, and anion vacancies' 0.6 eV; formation energies were 0.5 eV off for Schottky and Frenkel pairs, nearly all in halides, and a like calculation of neutral oxygen vacancies was 0.8 eV off; those tests had no larger supercell."}, "notes": ["The remaining notes are on the crystal's structure and ground state.", "The gap in r²SCAN is typically 20 to 30% too narrow, by our tests."], "values": {"host_band_gap_eV": 5.71, "stable_charges": [3, 1, -1], "further_charges_may_be_stable": true, "transition_levels": [{"charges": "+3/+1", "above_valence_band_eV": 2.75, "below_conduction_band_eV": 2.95}, {"charges": "+1/-1", "above_valence_band_eV": 3.2, "below_conduction_band_eV": 2.5}], "formation_energy_with_fermi_level_at_valence_band_top_eV": {"+3": -4.32, "+2": -1.21, "+1": 1.18, "0": 4.48, "-1": 7.59}, "formation_energy_with_fermi_level_in_mid_gap_eV": 4.04, "growth_for_these_energies": {"favours_the_defect": "most", "chemical_potentials_from_elements_at_0_K_eV": {"P": 0.0, "O": -3.99}, "in_equilibrium_with": ["the phases into which the crystal would decompose, in its place", "solid ZrO₂ from the Materials Project", "solid ZrP₂ from the Materials Project"]}, "capture_of_a_carrier": {"charge_before": -1, "captures": "hole", "zero_phonon_line_eV": 3.11, "relaxation_energy_eV": 0.88, "mean_phonon_energy_meV": 58, "huang_rhys_factor": 15.2, "classical_barrier_to_nonradiative_capture_eV": 1.4, "emission_peak_if_radiative_eV": 2.23, "emission_width_at_300_K_eV": 0.59}}, "structure": {"cell": {"a": 5.051, "b": 5.078, "c": 5.267, "beta": 90.03}, "sites": [["Hf", "2a", 0.2324, 0, 0.032], ["Zr", "2a", 0.2341, 0.5011, 0.4687], ["O", "2a", 0.0367, 0.2498, 0.7327], ["O", "2a", 0.0386, 0.7501, 0.7709], ["O", "2a", 0.428, 0.1387, 0.3662], ["O", "2a", 0.4338, 0.6433, 0.133]], "relaxed_in": "r²SCAN", "starting_structure": "an ordered model of a disordered alloy, made by putting other elements into a structure from the Materials Project or the Crystallography Open Database and relaxing it with the learned potential PET-OMat"}, "ground_state": {"method": "r²SCAN", "program": "our DFT code", "energy_above_hull_meV_per_atom": 19, "magnetic_order": "none"}, "notes_on_the_results": {"notes": ["Charges from +3 to −1 were calculated, in a supercell of 96 atoms whose images lie 10.5 Å apart. There, at one mean-value k-point, away from Γ, VASP relaxed 105 defect structures with PBEsol, and then, with r²SCAN, the best at each charge that the defect held. A relaxation stops, often at its first step in the second functional, once it is predicted to gain under 4 meV more in the first or 8 meV in the second, and that gain is counted. One that runs out of steps may have up to 50 meV left. The size correction (after Kumagai and Oba) uses a static permittivity of 20 to 26 by axis. Each of three sites of O had its own search through the charges. The numbers here are for the site O3, on which the defect costs least in r²SCAN, to within 0.05 eV, at a charge of +1. Of the four sites that O has, only three were calculated.", "Aligned by the mean electrostatic potential, HSE06's valence-band top lies 0.72 eV below r²SCAN's, and its conduction-band bottom 0.42 eV above r²SCAN's, whose gap is 4.57 eV with the supercell's settings. These values leave out spin–orbit coupling, which narrows the ground state's gap by 0.03 eV. Unless it is said below, a deep level stays put while those edges move, so its depth changes by that edge's shift.", "With r²SCAN, VASP also relaxed the states that are stable or nearly so in a larger supercell, of 192 atoms whose images lie 14.3 Å apart, and corrected them likewise. That changed their energies by +0.14 eV at +3, 0.00 eV at +2, +0.03 eV at +1, +0.01 eV at 0 and +0.01 eV at −1. The results include those changes, while the structures, the relaxation that follows a capture and any other state's energy are the first cell's. Counting from the valence-band top, the first cell alone gave (+3/+1) at 2.81 eV; (+1/−1) at 3.21 eV.", "The level (+3/+1) takes more than one electron at once (negative U), and there the charge +2 lies 0.36 eV higher. The level (+1/−1) takes more than one electron at once, but there the charge 0 lies 0.09 eV higher, so near that a negative U isn't shown.", "At a charge of −1, it has 3 Zr at 2.36 to 2.79 Å, 1 Hf at 2.41 Å and 5 O at 2.63 to 2.86 Å, where O had 2 Zr at 2.04 to 2.15 Å, 1 Hf at 2.14 Å and 5 O at 2.53 to 2.99 Å, and lies 0.6 Å off the site. At a charge of +1, it has 1 O at 1.74 Å, where O had 2 Zr at 2.04 to 2.15 Å and 1 Hf at 2.14 Å (of which 1 Hf is now 2.54 Å away and 2 Zr are now 2.46 to 2.54 Å away), and lies 0.8 Å off the site. At a charge of +3, it has 2 O at 1.66 Å and 1 Hf at 2.34 Å, where O had 2 Zr at 2.04 to 2.15 Å and 1 Hf at 2.14 Å (of which 2 Zr are now 2.49 to 3.38 Å away), and lies 1.1 Å off the site.", "These energies put the crystal 19 meV per atom above its competing phases of other formulas, which is within the functional's error, so it is taken as level with them, which narrows the chemical potentials' range or fixes them.", "At a charge of −1 the defect can capture a hole from the valence-band top, which frees 3.11 eV. The atoms then move, by 2.1 amu^½ Å in mass-weighted distance, and give 0.88 eV to phonons, so the emission peaks at 2.23 eV. Of that relaxation, 0.30 eV is the correction for the cell's size, mostly for the ions' polarisation beyond it. The motion and its forces are only those within the cell. By the forces that set off that motion, the phonons' mean energy is 58 meV, and so the Huang–Rhys factor is 15. That makes the band 0.53 eV wide at half its height in the cold, and 0.59 eV at 300 K. The two states' parabolas cross 1.4 eV up, which is the classical barrier to capture without light. Any error in HSE06's gap passes into these energies. This capture is at the level (0/−1), 3.11 eV above the valence-band top and 2.59 eV below the conduction-band bottom. That isn't among the levels above, since the state at a charge of 0 misses being stable by 0.09 eV where it comes nearest. In that state, with one unpaired electron and 48% of the atoms' spin on one P, it has 3 Zr at 2.38 to 2.87 Å, 1 Hf at 2.48 Å and 5 O at 2.60 to 2.84 Å, where O had 2 Zr at 2.04 to 2.15 Å, 1 Hf at 2.14 Å and 4 O at 2.53 to 2.99 Å, and lies 0.5 Å off the site. Stiff modes rule the phonons' mean energy, so the Huang–Rhys factor is a lower bound. The hole is taken from its band's edge, though by this method it first traps itself in this crystal, by 0.58 eV, which would lower the zero-phonon line by as much. In our tests in GaN, this method's emission peaks were 0.15 to 0.9 eV too low.", "The levels on the other sites are only for information, and are from r²SCAN's energies in the first supercell, counted from HSE06's valence-band top. On O1 it costs 0.19 eV less in mid-gap, and has (+3/+1) at 3.19 eV; (+1/−1) at 3.36 eV. On O2 it costs 0.07 eV more in mid-gap, and has (+3/+1) at 3.08 eV; (+1/−1) at 3.35 eV.", "O₂ is taken as no richer than at 1000 K and 1 bar, and all else is at 0 K. With the Fermi level less than 1.44 eV above the valence-band top its energy is below zero, so it would form until it had pushed the Fermi level back.", "No charge more positive than +3 was calculated, though it may reach one, so a level may be missing, and the formation energy too high. Only the nearest neighbours are listed, so longer bonds may be left out. An element's sites are numbered in the order in which the structure lists them. HSE06 often makes so wide a gap too narrow, by a few tenths of an eV or, in the widest, by over 2 eV, so levels may lie further from one edge or both than is given, and one just inside the true gap may be missed. The edges' error also passes into the formation energies of charged states, and of those with a shallow or localised carrier.", "The functionals r²SCAN, HSE06 and DD-RSH-CAM agree that this defect can turn positive (a donor level) or negative (an acceptor level), and that it is stable at a charge of +3, +1 and −1. A level counts here however deep it is, and needn't dope the crystal. Further charges may be stable in each. Of the levels that can be compared, (+3/+1) differs most: r²SCAN, HSE06 and DD-RSH-CAM put it 48%, 50% and 53% of the way up their gaps, and differ by 5% of the gap. These results aren't independent: each hybrid starts from r²SCAN's structures and spins and tries no other charge, and r²SCAN takes HSE06's band edges."]}, "run_times": {"this_property": ["Our DFT code, r²SCAN single point (12 atoms, 90 k-points): 17 s on 4 vCPUs (Intel Xeon Platinum 8488C).", "Our DFT code, HSE06 single point with band energies (12 atoms, 36 k-points, bands at 9 k-points): 2.0 min on 16 vCPUs (AMD EPYC).", "Our DFT code, r²SCAN single point with band energies (12 atoms, 128 k-points, bands at 4 k-points): 21 s on 4 vCPUs (Intel Xeon).", "Our DFT code, r²SCAN DFPT Γ-point phonons, permittivity and Born charges with their ground state (12 atoms, 90 k-points, further k-points of its own for the field's response): 1.8 min on 4 vCPUs (Intel Xeon 6975P-C).", "pydefect, finite-size charge corrections, 112 runs: 1 to 4 s each on 4 vCPUs, summing to 4.2 min.", "Its runs, timed or not, include those on the perfect crystal, and any on an element, but not those behind its hull of competing phases."]}}